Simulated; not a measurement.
{"formula": "La2CoGe3", "space_group": "P6/mmm", "property": "Bader charges", "method": {"name": "r²SCAN, with Bader's analysis of the density", "program": "our DFT code", "known_error": "In our tests on over 100 crystals, our DFT code's and VASP's mean charges of an element differed by 0.01 e in the median, and by about 0.3 e at most, in perchlorates, where our DFT code's match a calculation with all the electrons."}, "notes": ["A Bader charge is not an oxidation state: in a salt it's usually smaller, and in an alloy it also counts how the atoms share the space.", "Our own script averages the atoms' charges, and gives any maximum of the density on a bond between two like atoms of a non-metal or metalloid to those atoms.", "Electrons between the atoms, as in an electride, count as an atom's unless the density has a maximum there.", "The remaining notes are on the crystal's structure and ground state.", "r²SCAN puts the magnetic metals Cr, Fe and Co too low in energy beside many of their compounds, so one that has been made can seem unstable, most of all where that element is among its competing phases.", "r²SCAN can give a metal moments that are too large, or that the real one lacks, and can choose the wrong order."], "caution": "The crystal's structure or ground state is in some doubt; see the notes after the results.", "values": {"mean_charges_e": {"La": 1.49, "Co": -0.49, "Ge": -0.83}, "mean_basin_volumes_Å3": {"La": 22.8, "Co": 18.2, "Ge": 23.4}}, "structure": {"cell": {"a": 8.403, "c": 4.388}, "sites": [["La", "1a", 0, 0, 0], ["La", "3f", 0.5, 0, 0], ["Co", "2d", "1/3", "2/3", 0.5], ["Ge", "6m", 0.1733, 0.3466, 0.5]], "relaxed_in": "r²SCAN", "starting_structure": "a calculated one, made by putting other elements into a structure from the Materials Project or the Crystallography Open Database and relaxing it with the learned potential PET-OMat"}, "ground_state": {"method": "r²SCAN", "program": "our DFT code", "energy_above_hull_meV_per_atom": 8, "magnetic_order": "antiferromagnetic"}, "notes_on_the_results": {"notes": ["The remaining notes are on the crystal's structure and ground state.", "In its magnetic order, a distortion shifts atoms by up to 0.05 Å, which is averaged out in the structure that is given."]}, "run_times": {"this_property": ["Our DFT code, r²SCAN single point with Bader charges (24 atoms, 216 k-points, spin-polarised): 66 s on 16 vCPUs (AMD EPYC)."]}}